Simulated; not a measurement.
{"formula": "Na3In(PO4)2", "space_group": "P2_1/c", "property": "band gap", "method": {"name": "HSE06, without phonons or spin–orbit coupling, but for the values that name the coupling", "program": "dft", "known_error": "In our tests on crystals other than halides to which it gave 4 to 6 eV, HSE06 missed 14 measured band gaps by 0.4 eV on average, nearly always too narrow, and 28 edges of absorption by as much, either way."}, "notes": ["Coordinates of k are in the reciprocal axes of the conventional cell."], "structure": {"cell": {"a": 5.135, "b": 18.251, "c": 8.596, "beta": 124.58}, "sites": [["Na", "4e", 0.0526, 0.0494, 0.2938], ["Na", "4e", 0.3077, 0.6261, 0.0175], ["Na", "4e", 0.3979, 0.1929, 0.6983], ["In", "4e", 0.2035, 0.1278, 0.9869], ["P", "4e", 0.0836, 0.7137, 0.2815], ["P", "4e", 0.4864, 0.5364, 0.7159], ["O", "4e", 0.0189, 0.6715, 0.1119], ["O", "4e", 0.0815, 0.7018, 0.7519], ["O", "4e", 0.1767, 0.1944, 0.1851], ["O", "4e", 0.1803, 0.567, 0.5396], ["O", "4e", 0.2239, 0.0641, 0.7823], ["O", "4e", 0.4162, 0.6971, 0.4613], ["O", "4e", 0.4802, 0.0618, 0.6064], ["O", "4e", 0.4922, 0.049, 0.2122]], "relaxed_in": "r²SCAN", "starting_structure": "a measured one from the Crystallography Open Database"}, "values": {"band_gap_eV": 5.5, "gap_type": "indirect", "valence_top_at": "zone-boundary point k = (0.5, 0, −0.5)", "conduction_bottom_at": "Γ", "least_direct_gap_eV": 5.64, "least_direct_gap_at": "Γ", "band_gap_with_spin_orbit_eV": 5.5}, "ground_state": {"method": "r²SCAN", "program": "dft", "energy_above_hull_meV_per_atom": 0, "band_gap_eV": 4.36, "magnetic_order": "none"}, "notes_on_the_results": {"notes": ["Spin–orbit coupling doesn't change the gap in r²SCAN on this structure, and so is taken not to change HSE06's."]}, "run_times": {"this_property": ["HSE06 single point with band energies (56 atoms, 12 k-points, bands at 6 k-points): 54 s on 32 vCPUs (Intel Xeon).", "r²SCAN+SOC single point with band energies (56 atoms, 16 k-points, with a search for the band edges over many further k-points): 52 s on 16 vCPUs (Intel Xeon).", "Together these used 43 vCPU-minutes.", "Of these, the runs added for a study of the band edges with spin–orbit coupling (methods run: r²SCAN+SOC) used 14 vCPU-minutes.", "A calculation may also rest on runs that weren't added for it."]}}